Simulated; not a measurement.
{"material": "amorphous SiO₂/largely crystalline HfO₂ with an oxide layer of 75% Gd and 25% Be", "family": "dipole layers between amorphous silica and largely crystalline hafnia", "design": {"dopant": "Be", "codopant": "Gd", "share": 75}, "added_cations_1e14_per_cm2": {"Be": 1.81, "Gd": 5.44}, "method": "Learned potentials made this structure. NEP89 quenched the two films, and PET-MAD relaxed them, and then, with every mass set to 25 u, melted the middle of the stack at 5000 K, held it at 3200 K for 4.5 ps, cooled it to 1400 K in 9 ps and then to 100 K, and relaxed it. r²SCAN in VASP at 420 eV (PAW, Γ point, dipole correction) then relaxed it for up to 12 steps, towards 0.12 eV/Å. Atoms tagged 0 stayed where the potentials put them, and those tagged 2 moved as one body. A threshold shift is the vacuum step of a blank, which is the same stack with a layer of HfO₂, less this stack's. The learned potential is poor for open 4f shells, so it melted Y in place of Gd, and only the DFT relaxation tells the two apart. There Gd is trivalent, with its 4f electrons held in the core, so their levels are left out of the gap. Our DFT code has no PAW file of Eu, Gd or Yb with 4f in the core, so VASP calculated these cells. The undoped ones are our DFT code's.", "check_against_measurements": "This method missed its check: for six elements, differences between mean shifts were 0.32 V off, where 0.25 was allowed and predicting no change gives 0.44. That supports a large change's direction, and not its size. The other quantities are unchecked. No measured shift was compared for Be. Measured with Gd alone, in other stacks: about −0.35 V from a cap of unknown dose, though +0.11 V without the gate's silicon overlayer (Caraveo-Frescas et al., Applied Physics Letters, 2012).", "limits": "There is no silicon channel, gate metal or fixed charge, and the layer was put at the interface by hand. The potentials have no explicit long-range electrostatics. PET-MAD's energies favour large dipoles more than r²SCAN's do, so it probably exaggerates differences between layers. The slab's free faces can set its gap. The melt's height is fixed by an assumed volume for each oxide, which the added thickness mostly repeats.", "note": "This is one small glass. Its step scatters from glass to glass by 0.6 to 1.2 V, depending on the layer, so only the mean of many is a prediction. A state's shares are of its weight inside VASP's PAW spheres, and another division would give other shares.", "zero_of_the_shifts": "The blank only adds HfO₂ to HfO₂, which should shift nothing, yet its vacuum step lies 0.26 ± 0.05 V from that of the stack with no layer, for an unknown cause. So the zero of these shifts is unsure by about that much, and those from the blank were mostly more negative than the measured ones.", "threshold_shift_of_all_cells_V": {"mean": -0.339, "standard_error": 0.062, "cells": 125, "mean_from_the_stack_with_no_layer": -0.072}, "r2SCAN": {"vacuum_step_hafnia_less_silica_eV": -1.652, "slab_gap_eV": 4.288, "highest_filled_state_shares": {"O": 0.94, "Si": 0.0, "Hf": 0.06, "Gd": 0.0, "Be": 0.0}, "lowest_empty_state_shares": {"O": 0.17, "Si": 0.01, "Hf": 0.72, "Gd": 0.1, "Be": 0.0}, "threshold_shift_V": -0.206, "largest_force_left_eV_per_angstrom": 0.215, "dopants": {"Be": {"effective_coordination_number": 3.47, "oxygen_bond_angstrom": 1.612, "share_of_its_oxygens_on_Si": 0.14, "share_of_its_oxygens_on_Hf": 0.86}, "Gd": {"effective_coordination_number": 4.62, "oxygen_bond_angstrom": 2.237, "share_of_its_oxygens_on_Si": 0.62, "share_of_its_oxygens_on_Hf": 0.5}}, "Si_O_Si_bridges": 40, "oxygens_on_one_Si": 16, "O_O_bonds": 0}, "structure_from_the_learned_potentials": {"cell_angstrom": [10.5, 10.5, 29.0], "elements": "O O Si O Si O O O O O Si Si O O O O O O O Si O O Si O O O O O Si O O O O Si O Si O Si O O Si O O O Si O O O Si O Si Si Si Si Si O O O O O O O O O Si Si Si Si O Si O Si Hf O O O Hf Hf O O O O O O Hf Hf O O O O O O O O O O O O O O O Hf Hf O O Hf Hf O O Hf Hf O O O Hf O O Hf Hf Hf O Hf O O O O O Hf O O Hf Hf O Hf O O O O Hf Hf O O Hf Hf Gd O Gd O O Gd O Gd Gd Be O O O Be O O O O Gd", "tags": "0001001101111000001110110011010100000101011001001011111111001111100000001122122121212221211112212222221121111222212211221121211222112111121211121111111111111111111", "positions_angstrom": [[3.497, 2.172, 6.321], [4.709, 10.22, 8.648], [0.591, 2.062, 8.683], [7.494, 2.606, 9.473], [2.102, 1.363, 6.331], [1.678, 7.81, 5.223], [0.76, 2.095, 10.282], [2.919, 3.326, 11.207], [9.574, 1.588, 8.339], [2.639, 6.424, 14.275], [6.835, 4.044, 9.843], [8.804, 5.81, 11.707], [5.484, 3.848, 10.723], [1.025, 2.388, 5.665], [9.637, 4.157, 6.414], [4.038, 8.484, 5.875], [7.383, 0.137, 8.29], [5.687, 0.768, 6.481], [4.863, 7.906, 10.824], [4.084, 4.42, 11.288], [9.764, 6.446, 10.572], [10.448, 8.305, 8.956], [4.485, 1.016, 9.607], [7.787, 4.844, 10.89], [1.365, 6.654, 7.603], [8.922, 6.267, 8.034], [7.876, 8.05, 9.62], [2.344, 7.847, 9.882], [2.509, 8.99, 5.981], [8.998, 9.42, 12.589], [2.26, 10.498, 5.456], [3.028, 0.952, 10.233], [4.19, 7.248, 8.252], [8.236, 1.189, 9.158], [9.948, 6.637, 5.688], [6.011, 10.142, 7.622], [7.526, 5.428, 5.994], [3.835, 7.178, 9.841], [5.747, 3.474, 6.396], [6.992, 0.231, 12.692], [4.978, 2.168, 6.935], [7.92, 7.12, 12.353], [9.568, 5.219, 12.97], [4.911, 2.234, 8.578], [9.001, 5.64, 6.542], [4.225, 4.836, 12.876], [5.216, 6.1, 6.356], [1.629, 1.094, 7.879], [8.938, 3.4, 16.526], [0.963, 3.523, 8.043], [3.164, 4.878, 14.139], [9.226, 7.28, 9.262], [5.454, 0.807, 12.563], [2.117, 1.916, 11.184], [8.461, 8.173, 13.523], [3.654, 5.652, 10.35], [4.529, 10.07, 12.963], [1.819, 1.34, 12.623], [6.573, 4.87, 8.448], [2.074, 9.091, 7.534], [8.487, 0.452, 10.605], [5.498, 0.873, 10.879], [9.288, 1.626, 12.989], [5.395, 2.16, 13.396], [8.551, 0.467, 12.25], [6.244, 4.941, 6.841], [4.938, 7.596, 6.883], [1.471, 7.997, 8.529], [6.199, 8.6, 7.156], [1.042, 6.544, 6.004], [1.518, 5.007, 5.721], [0.704, 3.779, 6.44], [9.967, 9.07, 19.667], [1.058, 2.658, 19.629], [6.32, 6.548, 21.962], [9.82, 4.025, 21.772], [6.099, 3.761, 19.746], [8.07, 5.432, 22.254], [8.066, 9.312, 23.708], [8.843, 7.574, 18.988], [6.32, 4.023, 21.77], [0.263, 9.544, 17.872], [2.82, 6.547, 21.964], [9.741, 7.817, 14.427], [4.569, 5.433, 22.254], [1.068, 0.185, 22.24], [8.073, 6.873, 23.774], [8.644, 0.124, 19.535], [9.819, 1.304, 21.954], [7.127, 8.417, 14.393], [1.183, 7.841, 19.768], [7.912, 2.208, 16.028], [4.475, 5.155, 20.135], [4.567, 9.313, 23.712], [4.57, 6.872, 23.777], [1.088, 5.162, 20.11], [6.317, 9.276, 21.758], [4.568, 4.059, 23.723], [9.82, 6.55, 21.952], [4.568, 1.617, 23.769], [9.82, 9.279, 21.756], [6.32, 8.022, 23.344], [4.548, 6.536, 18.49], [4.362, 0.063, 20.061], [2.82, 9.273, 21.758], [7.957, 5.999, 18.166], [10.009, 3.907, 19.662], [4.396, 2.655, 19.762], [7.994, 4.741, 16.482], [1.068, 5.433, 22.253], [9.82, 8.02, 23.339], [1.07, 4.059, 23.725], [1.069, 1.616, 23.771], [2.013, 9.139, 15.471], [2.82, 8.022, 23.345], [2.819, 1.3, 21.952], [0.439, 7.107, 16.533], [0.028, 9.177, 15.966], [9.82, 2.766, 23.352], [6.319, 2.766, 23.35], [8.416, 9.734, 16.507], [7.958, 0.847, 17.807], [8.068, 4.059, 23.726], [9.973, 5.244, 18.175], [2.818, 4.023, 21.769], [6.67, 2.092, 18.81], [3.096, 10.348, 17.805], [4.568, 0.184, 22.238], [1.065, 6.872, 23.774], [6.319, 1.3, 21.956], [6.51, 8.878, 16.269], [2.75, 3.827, 19.59], [8.069, 1.617, 23.772], [2.935, 9.133, 19.63], [1.178, 10.433, 20.082], [2.842, 2.642, 17.715], [4.439, 7.803, 19.882], [1.068, 9.312, 23.711], [1.191, 6.538, 18.282], [8.069, 0.186, 22.239], [4.988, 2.256, 16.564], [6.141, 10.427, 17.551], [4.66, 1.16, 18.359], [2.819, 2.766, 23.348], [6.698, 8.86, 11.063], [9.373, 2.636, 17.988], [3.436, 8.552, 14.012], [10.216, 3.707, 15.608], [6.411, 7.318, 17.464], [0.522, 2.116, 14.156], [0.363, 0.736, 15.865], [0.316, 5.728, 14.68], [6.099, 3.21, 15.081], [3.753, 3.174, 16.565], [4.018, 4.288, 15.436], [2.953, 7.817, 17.785], [1.787, 4.044, 14.044], [3.13, 9.054, 16.703], [6.065, 5.048, 18.247], [8.037, 4.806, 19.936], [4.537, 8.828, 15.841], [2.832, 5.31, 18.153], [1.165, 1.114, 18.0]]}, "structure_after_r2SCAN": {"cell_angstrom": [10.5, 10.5, 29.0], "elements": "O O Si O Si O O O O O Si Si O O O O O O O Si O O Si O O O O O Si O O O O Si O Si O Si O O Si O O O Si O O O Si O Si Si Si Si Si O O O O O O O O O Si Si Si Si O Si O Si Hf O O O Hf Hf O O O O O O Hf Hf O O O O O O O O O O O O O O O Hf Hf O O Hf Hf O O Hf Hf O O O Hf O O Hf Hf Hf O Hf O O O O O Hf O O Hf Hf O Hf O O O O Hf Hf O O Hf Hf Gd O Gd O O Gd O Gd Gd Be O O O Be O O O O Gd", "tags": "0001001101111000001110110011010100000101011001001011111111001111100000001122122121212221211112212222221121111222212211221121211222112111121211121111111111111111111", "positions_angstrom": [[3.497, 2.172, 6.321], [4.709, 10.22, 8.648], [0.591, 2.062, 8.683], [7.499, 2.6, 9.465], [2.102, 1.363, 6.331], [1.678, 7.81, 5.223], [0.797, 2.068, 10.277], [2.948, 3.266, 11.226], [9.574, 1.588, 8.339], [2.653, 6.451, 14.183], [6.839, 4.034, 9.83], [8.832, 5.774, 11.663], [5.478, 3.826, 10.676], [1.025, 2.388, 5.665], [9.637, 4.157, 6.414], [4.038, 8.484, 5.875], [7.383, 0.137, 8.29], [5.687, 0.768, 6.481], [4.809, 7.844, 10.852], [4.082, 4.396, 11.233], [9.794, 6.394, 10.524], [10.448, 8.305, 8.956], [4.52, 1.018, 9.6], [7.78, 4.821, 10.886], [1.365, 6.654, 7.603], [8.922, 6.267, 8.034], [7.885, 8.044, 9.667], [2.331, 7.827, 9.883], [2.509, 8.99, 5.981], [9.061, 9.438, 12.556], [2.26, 10.498, 5.456], [3.071, 0.905, 10.222], [4.19, 7.248, 8.252], [8.236, 1.189, 9.158], [9.948, 6.637, 5.688], [6.011, 10.142, 7.622], [7.526, 5.428, 5.994], [3.806, 7.134, 9.828], [5.747, 3.474, 6.396], [7.073, 0.31, 12.677], [4.978, 2.168, 6.935], [7.97, 7.096, 12.286], [9.598, 5.174, 12.918], [4.911, 2.234, 8.578], [9.001, 5.64, 6.542], [4.268, 4.891, 12.788], [5.216, 6.1, 6.356], [1.629, 1.094, 7.879], [8.998, 3.389, 16.405], [0.963, 3.523, 8.043], [3.216, 4.924, 14.05], [9.227, 7.279, 9.26], [5.544, 0.879, 12.512], [2.155, 1.853, 11.164], [8.478, 8.174, 13.43], [3.614, 5.591, 10.264], [4.655, 10.108, 12.879], [1.88, 1.199, 12.576], [6.573, 4.87, 8.448], [2.074, 9.091, 7.534], [8.524, 0.427, 10.564], [5.578, 0.898, 10.831], [9.35, 1.684, 12.863], [5.442, 2.244, 13.305], [8.62, 0.48, 12.195], [6.244, 4.941, 6.841], [4.938, 7.596, 6.883], [1.471, 7.997, 8.529], [6.199, 8.6, 7.156], [1.042, 6.544, 6.004], [1.518, 5.007, 5.721], [0.704, 3.779, 6.44], [9.981, 9.082, 19.474], [1.102, 2.72, 19.451], [6.353, 6.576, 21.735], [9.853, 4.053, 21.545], [6.133, 3.791, 19.526], [8.102, 5.461, 22.027], [8.098, 9.34, 23.481], [8.888, 7.576, 18.797], [6.352, 4.052, 21.543], [0.268, 9.576, 17.704], [2.852, 6.575, 21.736], [9.723, 7.784, 14.353], [4.602, 5.462, 22.027], [1.101, 0.213, 22.013], [8.105, 6.901, 23.547], [8.634, 0.115, 19.36], [9.851, 1.332, 21.727], [7.094, 8.437, 14.214], [1.207, 7.883, 19.588], [7.986, 2.2, 15.879], [4.528, 5.188, 19.92], [4.6, 9.341, 23.485], [4.602, 6.9, 23.55], [1.122, 5.206, 19.902], [6.349, 9.304, 21.531], [4.6, 4.087, 23.496], [9.852, 6.578, 21.725], [4.6, 1.645, 23.542], [9.852, 9.307, 21.529], [6.353, 8.05, 23.117], [4.586, 6.568, 18.286], [4.387, 0.091, 19.856], [2.852, 9.302, 21.531], [7.995, 6.02, 17.964], [10.047, 3.943, 19.468], [4.431, 2.697, 19.548], [8.055, 4.734, 16.293], [1.101, 5.461, 22.026], [9.852, 8.049, 23.112], [1.103, 4.087, 23.498], [1.101, 1.644, 23.544], [1.998, 9.182, 15.32], [2.852, 8.05, 23.118], [2.851, 1.328, 21.725], [0.451, 7.16, 16.422], [0.005, 9.176, 15.829], [9.852, 2.794, 23.125], [6.352, 2.794, 23.123], [8.402, 9.729, 16.34], [7.96, 0.836, 17.63], [8.1, 4.087, 23.499], [10.008, 5.259, 17.975], [2.85, 4.051, 21.542], [6.698, 2.114, 18.614], [3.128, 10.379, 17.614], [4.6, 0.212, 22.011], [1.097, 6.9, 23.547], [6.351, 1.328, 21.729], [6.481, 8.905, 16.086], [2.791, 3.863, 19.383], [8.101, 1.645, 23.545], [2.967, 9.158, 19.419], [1.2, 10.461, 19.882], [2.871, 2.697, 17.528], [4.456, 7.835, 19.672], [1.1, 9.34, 23.484], [1.23, 6.567, 18.134], [8.102, 0.215, 22.012], [5.03, 2.297, 16.4], [6.146, 10.451, 17.36], [4.69, 1.186, 18.17], [2.852, 2.794, 23.121], [6.634, 8.867, 11.092], [9.382, 2.643, 17.875], [3.389, 8.608, 13.799], [10.34, 3.689, 15.585], [6.446, 7.347, 17.269], [0.581, 2.131, 14.05], [0.324, 0.725, 15.711], [0.357, 5.711, 14.627], [6.188, 3.343, 14.98], [3.803, 3.22, 16.405], [4.088, 4.384, 15.349], [2.967, 7.846, 17.605], [1.872, 4.044, 13.953], [3.134, 9.074, 16.515], [6.1, 5.065, 18.018], [8.067, 4.84, 19.719], [4.533, 8.847, 15.648], [2.873, 5.353, 17.971], [1.168, 1.16, 17.818]]}, "run_times": ["melt and quench of 2 cells with the learned potential PET-MAD, 64 runs (163 atoms): 2,070 to 7,181 s each on 4 vCPUs (AMD EPYC, Intel Xeon).", "r²SCAN relaxation in VASP, 127 runs (163 atoms): 736 to 7,932 s each on 16 vCPUs (AMD EPYC, Intel Xeon).", "HSE06 single point in VASP, 4 runs (163 atoms): 1,262 to 3,246 s each on 16 vCPUs (AMD EPYC)."]}